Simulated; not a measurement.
{"property": "binding energies and charge levels of a defect pair", "host": "zinc-blende ZnSe", "formula": "ZnSe", "space_group": "F-43m", "defect": "a vacancy of Se next to a vacancy of Se", "symbol": "v_Se–v_Se", "method": "The defects' values and the gaps are calculated by DFT, and not measured. The main ones are the hybrid HSE06's, with r²SCAN's beside them where those were obtained. The program is the DFT code, a plane-wave PAW code, at 420 eV, with one mean-value k-point in each supercell. In every functional the cell is held at r²SCAN's lattice, and the host's sites and the distances between them are r²SCAN's. At each charge r²SCAN relaxed many starts in the small cell (sites, bonds made or broken, spins and random moves), and the best of those in the main cell. HSE06 then relaxed the best few at the charges that might be stable, with further starts where a carrier might settle on one atom. Charged cells have Kumagai and Oba's correction (Phys. Rev. B 89, 195205), by our own code, with the static permittivity. Band edges are the perfect crystal's in the same functional, a hybrid's from a coarse mesh plus r²SCAN's change to a fine one, and they aren't shifted to the measured gap. As a check of the size, r²SCAN's lowest structures were relaxed again in the large cell. There is no spin–orbit coupling, dispersion term or vibrational energy. Each run's spin is collinear and fixed. Open shells with no net spin were tried only on dangling bonds in a covalent crystal, or where some moments had turned over by themselves. Holes on separate anions were mostly tried only with parallel spins, so their net spin is undecided.", "known_error": "Against 60 measured levels of pairs, most of them in Si and none a deep one in an oxide, this method's HSE06 missed by 0.09 eV on average and by at most 0.42, so close levels or spins may be in the wrong order, and 14 of the 60 came out metastable or at or beyond a band's edge. Against 18 measured binding energies HSE06 missed by 0.21 eV on average and by at most 0.74, nearly always binding too strongly. Other functionals' values weren't checked against measurements. Levels in wide-gap oxides and nitrides are probably less sure, since they move with the share of exact exchange. The large cell moved about 95% of r²SCAN's levels and bindings by 0.09 eV or less, though it tends to move a layered host's further. Searching 61 defects again, with three times the random moves, found a lower state in HSE06 for 5 of them, by 0.2 to 0.5 eV, and at 7 of 183 stable charges.", "definitions": "The two parts are nearest neighbours of their kinds of site, and an interstitial lies beside its partner or on an atom beside it. A binding energy is the separate parts' energy less the pair's, so it's positive where they attract. At a fixed charge the parts share it in the cheapest way that their counted states allow, which may leave a hole (h⁺) or an electron (e⁻) to the crystal. At a given Fermi level each has its own stable charge, and electrons come and go at that level. A neutral defect is the lowest of its neutral state and its charged ones with their carriers given to the crystal, at the band's edge or self-trapped. Each charge has the lowest sites, shape and spin that were found for it, so a level may join states on unlike sites. Levels are thermodynamic. Stable charges, structures and unlabelled values are HSE06's. A level at or just beyond an edge is of a localised state, and may lie inside the real gap, above all where HSE06's is too narrow. Another functional's values are for the same charges, from its own valence band, and may lie outside its own gap. They're left out where no such state was obtained in it, or its lowest isn't counted. A state isn't counted if a carrier has over 30% of its weight spread on the far half of the atoms, so shallow, hydrogen-like levels are missing, and such a donor or acceptor shows as charged across the gap. Nor is one in which the host breaks down at an extreme charge, by joining its anions with more holes than the parts bring or by further atoms leaving their sites, though most that have a milder charge's shape do count, as do most pairs with v_O at +2. Such states weren't searched in full. A state's energy is its cell's less the perfect cell's, with its electrons exchanged at the valence band's top and no reservoir for its atoms. Its nearest atoms are in Å from its middle. An atom's moment is the spin in its share of the cell, which can be a neighbour's dangling bond's. A small v is a vacancy.", "notes_with_values_in_HSE06_unless_they_name_another_method": ["Some of these results are doubtful; see the notes after them."], "band_gap_eV": {"HSE06": 2.42, "r2SCAN": 1.87}, "binding_energies": {"at_fixed_charge": [{"reaction": "v_Se(+2) + v_Se(+2) → v_Se–v_Se(+4)", "binding_eV": {"HSE06": -1.48, "r2SCAN": -1.4, "r2SCAN_in_the_large_cell": -1.4}}, {"reaction": "v_Se(0) + v_Se(+2) → v_Se–v_Se(+2)", "binding_eV": {"HSE06": 0.45, "r2SCAN": 0.48, "r2SCAN_in_the_large_cell": 0.46}}, {"reaction": "v_Se(0) + v_Se(0) → v_Se–v_Se(0)", "binding_eV": {"HSE06": 0.45, "r2SCAN": 0.52, "r2SCAN_in_the_large_cell": 0.51}}], "by_fermi_level_in_HSE06": [{"fermi_level": "the valence band's top", "reaction": "v_Se(+2) + v_Se(+2) → v_Se–v_Se(+4)", "binding_eV": {"HSE06": -1.48}}, {"fermi_level": "mid-gap", "reaction": "v_Se(+2) + v_Se(+2) + 2 e⁻ → v_Se–v_Se(+2)", "binding_eV": {"HSE06": 0.06}}, {"fermi_level": "the conduction band's bottom", "reaction": "v_Se(0) + v_Se(0) → v_Se–v_Se(0)", "binding_eV": {"HSE06": 0.45}}], "between_neutral_defects_in_HSE06": {"binding_eV": {"HSE06": 0.45}, "with_their_carriers_in_the_crystal": []}}, "stable_charges_in_HSE06": [4, 2, 0], "charge_transition_levels": [{"transition": "(+4/+2)", "above_valence_band_eV": {"HSE06": 0.44, "r2SCAN": 0.1, "r2SCAN_in_the_large_cell": 0.12}, "below_conduction_band_in_HSE06_eV": 1.98}, {"transition": "(+2/0)", "above_valence_band_eV": {"HSE06": 1.41, "r2SCAN": 1.03, "r2SCAN_in_the_large_cell": 1.02}, "below_conduction_band_in_HSE06_eV": 1.01}], "levels_of_metastable_charges_between": [{"transition": "(+4/+3)", "above_valence_band_eV": {"HSE06": 0.7, "r2SCAN": 0.32}, "below_conduction_band_in_HSE06_eV": 1.72}, {"transition": "(+3/+2)", "above_valence_band_eV": {"HSE06": 0.18, "r2SCAN": -0.12}, "below_conduction_band_in_HSE06_eV": 2.23}, {"transition": "(+2/+1)", "above_valence_band_eV": {"HSE06": 1.77, "r2SCAN": 1.33}, "below_conduction_band_in_HSE06_eV": 0.64}, {"transition": "(+1/0)", "above_valence_band_eV": {"HSE06": 1.04, "r2SCAN": 0.72}, "below_conduction_band_in_HSE06_eV": 1.37}], "parts_alone": {"v_Se": {"stable_charges_in_HSE06": [2, 0], "charge_transition_levels": [{"transition": "(+2/0)", "above_valence_band_eV": {"HSE06": 1.41, "r2SCAN": 1.05, "r2SCAN_in_the_large_cell": 1.04}, "below_conduction_band_in_HSE06_eV": 1.01}], "levels_of_metastable_charges_between": [{"transition": "(+2/+1)", "above_valence_band_eV": {"HSE06": 1.88, "r2SCAN": 1.5, "r2SCAN_in_the_large_cell": 1.51}, "below_conduction_band_in_HSE06_eV": 0.53}, {"transition": "(+1/0)", "above_valence_band_eV": {"HSE06": 0.93, "r2SCAN": 0.59, "r2SCAN_in_the_large_cell": 0.58}, "below_conduction_band_in_HSE06_eV": 1.49}], "levels_at_or_just_beyond_an_edge_in_HSE06": [{"transition": "(0/-2)", "above_valence_band_eV": {"HSE06": 2.42, "r2SCAN": 1.94, "r2SCAN_in_the_large_cell": 1.94}, "below_conduction_band_in_HSE06_eV": 0.0}]}}, "states": [{"method": "HSE06", "charge": 4, "stable_for_fermi_levels_eV": [0.0, 0.44], "net_spin_μB": 0, "structure": "One Zn lies between the sites, with 2 Se at 2.26 Å. A 4-fold site of Se is empty, 3.19 Å from the Zn. A 4-fold site of Se is empty, 3.19 Å from the Zn. A 4-fold site of Zn is empty, 1.07 Å from the Zn.", "energy_eV": {"HSE06": 10944.292}, "of_which_Kumagai_Oba_correction_eV": 1.392, "nearest_atoms": ["Zn 1.51 0.00 0.00", "Se 1.93 1.57 1.57", "Se 1.93 -1.57 -1.57", "Zn 0.79 -3.19 3.19", "Zn 0.79 3.19 -3.19", "Zn -2.74 -0.33 -3.22", "Zn -2.74 3.22 0.33", "Zn -2.74 0.33 3.22", "Zn -2.74 -3.22 -0.33"], "next_state_found": {"method": "HSE06", "higher_by_eV": {"HSE06": 0.07}, "net_spin_μB": 0, "structure": "One Zn lies between the sites, with 4 Se at 2.42 to 2.50 Å and 6 Zn at 2.88 to 3.02 Å. A 4-fold site of Se is empty, 6.09 Å from the Zn. A 4-fold site of Zn is empty, 4.82 Å from the Zn. A 4-fold site of Se is empty, 6.09 Å from the Zn."}}, {"method": "HSE06", "charge": 3, "stable_for_fermi_levels_eV": null, "net_spin_μB": 1, "structure": "One Zn lies between the sites, with 2 Se at 2.44 Å and 1 Zn at 2.96 Å. A 4-fold site of Se is empty, 3.57 Å from the Zn. A 4-fold site of Se is empty, 2.02 Å from the Zn. A 4-fold site of Zn is empty, 1.15 Å from the Zn. Its largest moments, in μB, are 0.43 on Zn and 0.16 on Zn.", "energy_eV": {"HSE06": 10944.99}, "of_which_Kumagai_Oba_correction_eV": 0.674}, {"method": "HSE06", "charge": 2, "stable_for_fermi_levels_eV": [0.44, 1.41], "net_spin_μB": 0, "structure": "One Zn lies between the sites, with 2 Se at 2.57 to 2.71 Å and 2 Zn at 2.61 to 3.29 Å. A 4-fold site of Se is empty, 3.24 Å from the Zn. A 4-fold site of Se is empty, 1.45 Å from the Zn. A 4-fold site of Zn is empty, 1.14 Å from the Zn.", "energy_eV": {"HSE06": 10945.173}, "of_which_Kumagai_Oba_correction_eV": 0.213, "nearest_atoms": ["Zn 0.44 0.69 -0.42", "Zn -1.59 2.30 -0.08", "Se 1.96 -1.42 -1.17", "Se 2.10 1.16 1.49", "Zn 0.98 2.82 -2.87", "Zn -2.25 -0.46 -2.96", "Zn -2.36 0.10 3.31", "Zn 1.13 -3.40 3.31", "Zn -2.35 -3.44 -0.20"], "next_state_found": {"method": "HSE06", "higher_by_eV": {"HSE06": 0.04}, "net_spin_μB": 0, "structure": "One Zn lies between the sites, with 1 Zn at 2.50 Å and 2 Se at 2.59 to 2.60 Å. A 4-fold site of Se is empty, 3.50 Å from the Zn. A 4-fold site of Se is empty, 1.57 Å from the Zn. A 4-fold site of Zn is empty, 1.23 Å from the Zn."}}, {"method": "HSE06", "charge": 1, "stable_for_fermi_levels_eV": null, "net_spin_μB": 1, "structure": "One Zn lies between the sites, with 3 Zn at 2.61 to 2.93 Å and 2 Se at 2.63 Å. A 4-fold site of Se is empty, 3.57 Å from the Zn. A 4-fold site of Se is empty, 1.42 Å from the Zn. A 4-fold site of Zn is empty, 1.35 Å from the Zn. Of the host's other atoms, these have drawn together: Zn–Zn from 4.01 to 2.86 Å. Its largest moments, in μB, are 0.20 on Zn, 0.18 on Zn, 0.12 on Zn and 0.12 on Zn.", "energy_eV": {"HSE06": 10946.946}, "of_which_Kumagai_Oba_correction_eV": -0.009}, {"method": "HSE06", "charge": 0, "stable_for_fermi_levels_eV": [1.41, 2.42], "net_spin_μB": 0, "structure": "One Zn lies between the sites, with 1 Zn at 2.50 Å and 2 Se at 2.58 Å. A 4-fold site of Se is empty, 3.48 Å from the Zn. A 4-fold site of Se is empty, 1.58 Å from the Zn. A 4-fold site of Zn is empty, 1.20 Å from the Zn. Of the host's other atoms, these have drawn together: Zn–Zn from 4.01 to 2.92 Å, Zn–Zn from 4.01 to 2.86 Å and Zn–Zn from 4.01 to 2.92 Å.", "energy_eV": {"HSE06": 10947.989}, "of_which_Kumagai_Oba_correction_eV": 0, "nearest_atoms": ["Zn 0.67 0.64 -0.64", "Zn -1.77 -2.78 0.76", "Zn -1.77 -0.76 2.78", "Zn 0.30 -2.82 2.82", "Zn 0.58 2.40 -2.40", "Se 2.03 1.17 1.49", "Se 2.03 -1.49 -1.17", "Zn -2.26 -0.42 -2.77", "Zn -2.26 2.77 0.42"], "next_state_found": {"method": "HSE06", "higher_by_eV": {"HSE06": 0.05}, "net_spin_μB": 0, "structure": "One Zn lies between the sites, with 2 Se at 2.58 to 2.68 Å and 2 Zn at 2.64 to 3.31 Å. A 4-fold site of Se is empty, 3.18 Å from the Zn. A 4-fold site of Se is empty, 1.47 Å from the Zn. A 4-fold site of Zn is empty, 1.08 Å from the Zn. Of the host's other atoms, these have drawn together: Zn–Zn from 4.01 to 2.91 Å and Zn–Zn from 4.01 to 2.86 Å."}}], "search": {"charges_tried": [-2, -1, 0, 1, 2, 3, 4, 5, 6], "r2SCAN_relaxations_in_the_small_cell": 326, "r2SCAN_relaxations_in_the_main_cell": 52, "HSE06_relaxations": 25}, "host_crystal": {"lattice": "relaxed in r²SCAN", "primitive_cell_Å": ["2.8330 -2.8330 0.0000", "-2.8330 0.0000 -2.8330", "2.8330 2.8330 0.0000"], "atoms_Å": ["Zn 0.0000 0.0000 0.0000", "Se 1.4165 -1.4165 -1.4165"], "static_permittivity_in_r2SCAN_xx_yy_zz": [9.5, 9.5, 9.5], "supercells": {"small": {"atoms": 64, "nearest_image_Å": 11.3}, "main": {"atoms": 216, "nearest_image_Å": 17.0, "matrix": [[-3, 0, 3], [-3, 0, -3], [-3, -6, -3]], "k_point": [0.23, -0.23, -0.25]}, "large": {"atoms": 440, "nearest_image_Å": 23.7}}}, "notes_on_the_results": {"notes_with_values_in_HSE06_unless_they_name_another_method": ["v_Se–v_Se(-2) has a state in which atoms of the host have left their sites to take the further electrons, which isn't counted. It would lie under the more positive charges for a Fermi level above 2.33 eV.", "v_Se–v_Se(-1) has a state in which atoms of the host have left their sites to take the further electrons, which isn't counted. It would lie under the more positive charges for a Fermi level above 2.34 eV.", "No state of v_Se–v_Se(+5) was found, as each relaxation that ended had changed it into other defects or distorted the whole cell."]}, "run_times": ["search of many r²SCAN relaxations, four at a time, in the small cell, 12 runs (62 to 63 atoms): 644 to 2,484 s each on 16 vCPUs (AMD EPYC, Intel Xeon).", "r²SCAN relaxation, in the main cell: 73 s on 32 vCPUs (AMD EPYC).", "r²SCAN relaxation, in the main cell, 52 runs: 7 to 27 s each on one H100.", "HSE06 band edges, in the primitive cell (2 atoms): 11 s on 32 vCPUs (AMD EPYC).", "r²SCAN band edges, in the primitive cell, 2 runs (2 atoms): 5 to 31 s each on 32 vCPUs (AMD EPYC).", "HSE06 relaxation, in the main cell, 26 runs: 16 to 79 s each on one H100.", "r²SCAN relaxation, in the large cell, 4 runs: 13 to 21 s each on one H100."]}